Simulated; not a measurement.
{"formula": "InNpI4", "space_group": "C2/c", "property": "Bader charges", "method": {"name": "r²SCAN+rVV10, with Bader's analysis of the density", "program": "our DFT code", "known_error": "In our tests on over 100 crystals, our DFT code's and VASP's mean charges of an element differed by 0.01 e in the median, and by about 0.3 e at most, in perchlorates, where our DFT code's match a calculation with all the electrons."}, "notes": ["A Bader charge is not an oxidation state: in a salt it's usually smaller, and in an alloy it also counts how the atoms share the space.", "Our own script averages the atoms' charges, and gives any maximum of the density on a bond between two like atoms of a non-metal or metalloid to those atoms.", "The values leave out spin–orbit coupling.", "The remaining notes are on the crystal's structure and ground state.", "A partly filled 5f shell has several states in r²SCAN, and a calculation can end in one that is up to 0.1 eV per atom above the lowest, with another gap and another ranking of the magnetic orders.", "The ground state's moments on neptunium are the spins alone, without the orbital moments that spin–orbit coupling brings. The real moments on neptunium, and their order, may be quite different, or they may vanish.", "r²SCAN puts the filled 5f levels of neptunium too high and the empty ones too low, so the real gap may be much wider than r²SCAN's, as it was by 1.5 to 2 eV in our tests of three dioxides.", "With spin–orbit coupling a gap in r²SCAN+rVV10 is usually too narrow, so it needn't be nearer the real one than the gap without.", "r²SCAN+rVV10 can choose the wrong magnetic order, or give one to a crystal that really has none."], "caution": "The crystal's structure or ground state is in some doubt; see the notes after the results.", "values": {"mean_charges_e": {"In": 0.65, "Np": 1.8, "I": -0.61}, "mean_basin_volumes_Å3": {"In": 32.5, "Np": 23.5, "I": 50.8}}, "structure": {"cell": {"a": 19.533, "b": 4.578, "c": 13.877, "beta": 121.09}, "sites": [["In", "4e", 0, 0.2417, 0.25], ["Np", "4c", 0.25, 0.25, 0], ["I", "8f", 0.0811, 0.2595, 0.9645], ["I", "8f", 0.1968, 0.2497, 0.3193]], "relaxed_in": "r²SCAN+rVV10", "starting_structure": "a calculated one from the Alexandria database"}, "ground_state": {"method": "r²SCAN+rVV10", "program": "our DFT code", "energy_above_hull_meV_per_atom": 65, "magnetic_order": "ferromagnetic", "kind_of_order_is_decided_in_this_method": false}, "notes_on_the_results": {"notes": ["The basins leave out 2% of the cell, where the density is under 0.001 electrons per bohr³.", "The remaining notes are on the crystal's structure and ground state.", "The magnetic order is undecided, since the lowest states are too close to rank with confidence.", "The gap depends on the order: in r²SCAN+rVV10 and on the same k-points, another state, with opposed spins and no net moment, has a gap that is 0.14 eV wider."]}, "run_times": {"this_property": ["Our DFT code, r²SCAN+rVV10 single point with Bader charges (12 atoms, 96 k-points, spin-polarised): 20 min on 16 vCPUs (Intel Xeon)."]}}